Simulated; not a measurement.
{"formula": "Dy2O3", "space_group": "Ia-3", "property": "point defect", "of": {"defect": "Si on O's site"}, "method": {"name": "HSE06 supercell at one k-point, with the atoms relaxed from where r²SCAN left them after a search in PBEsol, and corrected for its size, with r²SCAN's changes of energy in a larger supercell of 160 atoms", "program": "VASP 6.6.1, with our DFT code for the band gap and the permittivities, and pydefect 0.10.1 for the correction", "known_error": "This sort of defect wasn't checked systematically, but donors' levels deeper than 0.1 eV were 0.3 eV from measured ones on average, and anion vacancies' 0.5 eV; those tests had no larger supercell and no relaxation in the hybrid. This method failed a later check on impurities of many sorts, though it would have passed without the cases in Ge. It missed 11 of 52 measured levels, and we allowed at most a fifth. With each missed one put at a band edge, it was off by 17% of the gap on average, and a guess of mid-gap by 24%. That leaves out 54 more, which it hadn't settled or hadn't been run for. Of the 33 in hosts other than Ge it missed 2, and was off by 9%, against that guess's 24%."}, "notes": ["The remaining notes are on the crystal's structure and ground state.", "Dy is calculated as trivalent, with its 4f electrons held in the core, so their moment and levels are left out. Its PAW file is pslibrary's, regenerated with an added f projector that was set by agreement with VASP.", "The gap in r²SCAN is usually too narrow, but the 4f levels that are left out, above all Pr's and Tb's, can really lie inside a wide gap, and make the real one narrower still."], "caution": "Some of these results are doubtful; see the notes after them.", "structure": {"cell": {"a": 10.598}, "sites": [["Dy", "8a", 0, 0, 0], ["Dy", "24d", 0.2825, 0, 0.25], ["O", "48e", 0.0986, 0.141, 0.6295]], "relaxed_in": "r²SCAN", "starting_structure": "a calculated one from the Materials Project"}, "values": {"host_band_gap_eV": 5.48, "stable_charges": null, "transition_levels": [{"charges": "+4/+3", "above_valence_band_eV": 3.3, "below_conduction_band_eV": 2.18}, {"charges": "+3/0", "above_valence_band_eV": null, "below_conduction_band_eV": null}, {"charges": "0/-2", "above_valence_band_eV": 4.83, "below_conduction_band_eV": 0.66}], "capture_of_a_carrier": {"charge_before": 3, "captures": "hole", "zero_phonon_line_eV": 3.3, "relaxation_energy_eV": 0.94, "mean_phonon_energy_meV": 51, "huang_rhys_factor": 18.3, "classical_barrier_to_nonradiative_capture_eV": 1.49, "emission_peak_if_radiative_eV": 2.36, "emission_width_at_300_K_eV": 0.59}}, "ground_state": {"method": "r²SCAN", "program": "our DFT code", "energy_above_hull_meV_per_atom": 0, "magnetic_order_without_4f_moments": "none"}, "notes_on_the_results": {"notes": ["Charges from +4 to −2 were calculated, in a supercell of 80 atoms whose images lie 10.6 Å apart. There, at one mean-value k-point, away from Γ, VASP relaxed 58 defect structures with PBEsol, and then, with r²SCAN, the best at each charge that the defect held. A relaxation stops, often at its first step in the second functional, once it is predicted to gain under 4 meV more in the first or 8 meV in the second, and that gain is counted. One that runs out of steps may have up to 50 meV left. The size correction (after Kumagai and Oba) uses a static permittivity of 12.8.", "VASP then relaxed the perfect cell and seven of the defect's structures in HSE06, on the same lattice. The perfect cell's atoms moved by up to 0.01 Å, which gained 0.01 eV, and the defect's structures were given the same moves beforehand. The valence-band top is the perfect cell's highest level, moved by r²SCAN's step from its k-point to the true top, and the gap of 5.5 eV is HSE06's by our DFT code. The 4f electrons of Dy are held in the core, so any band edge, level or trapping that they would bring is left out.", "The study in r²SCAN has these doubts. The closed shell at a charge of +2 came out unstable beside a stable open one, from whose structure it wasn't started. So a lower form or spin of it may have been missed, and its energy and levels aren't settled. That charge may be the lowest in mid-gap, so the energy there isn't settled. The hybrid started only from its structures, so a level beside a charge of +2 isn't settled here either.", "With r²SCAN, VASP also relaxed the states that are stable or nearly so in a larger supercell, of 160 atoms whose images lie 15.0 Å apart, and corrected them likewise. That changed their energies by +0.22 eV at +4, +0.18 eV at +3, +0.10 eV at +2, −0.01 eV at +1, −0.04 eV at 0, −0.04 eV at −1 and −0.01 eV at −2. HSE06 wasn't run in that cell, and its energies at those charges are given the same changes.", "As the Fermi level rises through the gap, the defect's charge seems to go from +4 to +3, then 0, then −2. (+4/+3) lies 3.30 eV above the valence-band top and 2.18 eV below the conduction-band bottom. (+3/0) isn't settled, and came out 3.62 eV above the valence-band top and 1.86 eV below the conduction-band bottom. It takes more than one electron at once (negative U), and there the charge +2 lies 0.21 eV higher and +1 lies 0.30 eV higher. (0/−2) lies 4.83 eV above the valence-band top and 0.66 eV below the conduction-band bottom. It takes more than one electron at once, but there the charge −1 lies 0.05 eV higher, so near that a negative U isn't shown.", "Counting from the valence-band top, the study from r²SCAN's energies, in the same gap, has (+4/+3) at 3.22 eV; (+3/0) at 3.54 eV; (0/−2) at 4.77 eV. Not all of that study's levels are settled.", "At a charge of −2, it has 5 Dy at 2.53 to 3.08 Å and 1 O at 2.65 Å, where O had 4 Dy at 2.25 to 2.33 Å, and lies 0.9 Å off the site. At a charge of 0, it has 1 O at 1.82 Å, where O had 4 Dy at 2.25 to 2.33 Å (of which 4 Dy are now 2.59 to 3.80 Å away), and lies 1.5 Å off the site. At a charge of +3, with one unpaired electron and 58% of the atoms' spin on two Dy, it has 3 O at 1.69 Å, where O had 4 Dy at 2.25 to 2.33 Å (of which 4 Dy are now 2.79 to 4.85 Å away), and lies 2.4 Å off the site, and one O atom has moved 0.8 Å off its site. At a charge of +4, it has 3 O at 1.68 Å, where O had 4 Dy at 2.25 to 2.33 Å (of which 4 Dy are now 2.79 to 4.84 Å away), and lies 2.3 Å off the site, and one O atom has moved 0.8 Å towards the defect's site.", "At a charge of +2 it can rearrange, but the best such structure that was found misses being stable by 0.21 eV where it comes nearest: it has 2 O at 1.75 Å, where O had 4 Dy at 2.25 to 2.33 Å (of which 4 Dy are now 2.74 to 4.10 Å away), and lies 1.7 Å off the site.", "The defect's own relaxation in HSE06 gained 0.02 eV at +4, 0.03 eV at +3, 0.02 eV at +2, 0.02 eV at +1, 0.02 eV at 0, 0.02 eV at −1 and 0.02 eV at −2.", "At a charge of +3 the defect can capture a hole from the valence-band top, which frees 3.30 eV. The atoms then move, by 3.2 amu^½ Å in mass-weighted distance, and give 0.94 eV to phonons, so the emission peaks at 2.36 eV. Of that relaxation, 0.34 eV is the correction for the cell's size, mostly for the ions' polarisation beyond it. The motion and its forces are only those within the cell. By the forces that set off that motion, the phonons' mean energy is 51 meV, and so the Huang–Rhys factor is 18. That makes the band 0.52 eV wide at half its height in the cold, and 0.59 eV at 300 K. The two states' parabolas cross 1.5 eV up, which is the classical barrier to capture without light. Any error in HSE06's gap passes into these energies. Stiff modes rule the phonons' mean energy, so the Huang–Rhys factor is a lower bound. In our one test, HSE06 put the emission of C in GaN 0.6 eV too low.", "No charge more positive than +4 was calculated, though it may reach one, so a level may be missing. At a charge of +3 and +4 it has moved so far that it is really an interstitial beside a vacancy. Only the nearest neighbours are listed, so longer bonds may be left out.", "HSE06 often makes so wide a gap too narrow, by a few tenths of an eV or, in the widest, by over 2 eV, so levels may lie further from one edge or both than is given, and one just inside the true gap may be missed.", "This defect has no settled list of stable charges in r²SCAN, HSE06 or DD-RSH-CAM, so the functionals aren't compared on those, or on whether it has donor or acceptor levels. Of the levels that can be compared, (+4/+3) differs most: r²SCAN, HSE06 and DD-RSH-CAM put it 59%, 60% and 64% of the way up their gaps, and differ by 5% of the gap. Levels that aren't settled in r²SCAN, HSE06 or DD-RSH-CAM are left out of this comparison, and the functionals may differ more on those. These results aren't independent: each hybrid starts from r²SCAN's structures and spins and tries no other charge, and r²SCAN takes HSE06's band edges.", "The remaining notes are on the crystal's structure and ground state.", "Only estimates put some other structures of this formula higher, so one may still be lower. They rest partly on a stored DFT result in VASP's r²SCAN+rVV10, shifted by a fit to the scale of our DFT code's r²SCAN, and partly on a structure that a learned potential relaxed, and DFT didn't."]}, "run_times": {"this_property": ["Our DFT code, r²SCAN single point (40 atoms, 3×3×3 k-mesh): 10 s on 4 vCPUs (AMD EPYC).", "Our DFT code, HSE06 single point with band energies (40 atoms, 2×2×2 k-mesh, bands at 2 k-points): 2.6 min on 16 vCPUs (AMD EPYC).", "Our DFT code, r²SCAN single point with band energies (40 atoms, 32 k-points, bands at 4 k-points): 18 s on 4 vCPUs (AMD EPYC).", "Our DFT code, r²SCAN DFPT Γ-point phonons, permittivity and Born charges with their ground state (40 atoms, 3×3×3 k-mesh): 9.3 min on 16 vCPUs (AMD EPYC).", "pydefect, finite-size charge corrections, 64 runs: 2 to 3 s each on 4 vCPUs (AMD EPYC), summing to 2.4 min.", "Its runs, timed or not, include those on the perfect crystal, and the semilocal search for the defect's structures."]}}